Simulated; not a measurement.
{"formula": "KAsSe2", "space_group": "Cc", "property": "an insulator's quasiparticle gap, as photoemission measures it", "method": {"name": "G₀W₀, starting from the crystal as relaxed in r²SCAN+rVV10", "program": "dft", "settings": {"start": "r²SCAN"}, "as_run": ["G₀W₀ from r²SCAN, by the DFT code, on the structure that r²SCAN+rVV10 relaxed in the DFT code, with the screening's full dependence on frequency and without spin–orbit coupling or phonons."], "by_quantity": ["band gap, least direct gap: G₀W₀ from r²SCAN"], "in_general": "One step of many-body perturbation theory corrects a starting functional's band edges for screened exchange and correlation. Excitons, phonons and spin–orbit coupling, which usually lower absorption edges, are left out. Started from r²SCAN it averaged 0.1 eV above 24 simple solids' measured gaps, and started from HSE06 0.3, scattering by 0.2. From r²SCAN, shallow filled d levels left gaps too narrow, by 1.4 eV in CuCl and 0.5 in ZnO, probably partly because our basis is incomplete. The DFT code calculates the quasiparticle levels. Our own scripts extrapolate them in plane waves and k-points, interpolate the corrections onto the crystal's denser bands, and for heavy atoms may estimate spin–orbit coupling from its effect in r²SCAN.", "caveats": ["It is sometimes given in P1, a subgroup of this structure's Cc."]}, "notes": ["G₀W₀ from r²SCAN, by the DFT code, on the structure that r²SCAN+rVV10 relaxed in the DFT code, with the screening's full dependence on frequency and without spin–orbit coupling or phonons."], "caution": "Some of these results are doubtful; see the notes after them.", "values": {"band_gap_by_G₀W₀_from_r²SCAN_in_eV": 2.84, "least_direct_gap_by_G₀W₀_from_r²SCAN_in_eV": 2.93, "excess_of_the_least_direct_gap_over_the_band_gap_by_G₀W₀_from_r²SCAN_in_eV": 0.09}, "structure": {"cell": {"a": 7.72, "b": 10.449, "c": 12.673, "beta": 108.74}, "sites": [["K", "4a", 0, 0.028, 0], ["K", "4a", 0.0606, 0.2808, 0.7653], ["As", "4a", 0.014, 0.4275, 0.4419], ["As", "4a", 0.0683, 0.3412, 0.173], ["Se", "4a", 0.3057, 0.4881, 0.2085], ["Se", "4a", 0.3557, 0.2259, 0.004], ["Se", "4a", 0.3409, 0.0529, 0.7416], ["Se", "4a", 0.3773, 0.1285, 0.4764]], "relaxed_in": "r²SCAN+rVV10", "starting_structure": "a calculated one from the Materials Project"}, "notes_on_the_results": {"notes": ["Band gap by G₀W₀: 2.84 eV, indirect, from a point near k = (0, 0.35, 0) to a point near k = (0.05, 1, −0.21). The least direct gap is 2.93 eV, at a point near k = (0.05, 1, −0.23). Here k is in the reciprocal axes of the conventional cell.", "In r²SCAN without rVV10, G₀W₀'s two edge states lie 1.79 eV apart. With bare exact exchange in place of r²SCAN's exchange and correlation they would lie 7.6 eV apart, so screening takes back 4.8 eV. The quasiparticles' weights Z are 0.75 at the top and 0.78 at the bottom.", "Convergence: 12 k-points, with the screening and the empty bands cut off at 100 eV, give an unconverged 2.78 eV. Extrapolating the mesh, from 4 and 12 points, changes that by +0.01 eV. Extrapolating the basis, by runs with harder PAW files and cutoffs of up to 260 eV on a coarser mesh, and by a remainder that is fitted to higher cutoffs in small cells, changes it by +0.06 eV. An edge lies between the mesh's points, where the correction is interpolated. The numerical error is about ±0.06 eV, mostly from the basis.", "Spin–orbit coupling narrows r²SCAN's gap by 0.08 eV, and with its effect on each edge G₀W₀ would give about 2.76 eV."], "on_the_method": {"caveats": ["An edge lies between the mesh's points, where the correction is interpolated. The numerical error is about ±0.06 eV, mostly from the basis."], "uncertainty_of_the_calculation": {"band gap": "0.06 eV"}}}, "run_times": {"this_calculation": ["G₀W₀@r²SCAN quasiparticle energies with their ground state, 3 runs (16 atoms): from 27 s (2 k-points, 1,211 bands, 100 eV screening cutoff) to 41 s (2 k-points, 1,295 bands, 105 eV screening cutoff) on 4 vCPUs (AMD EPYC), summing to 1.8 min.", "G₀W₀@r²SCAN quasiparticle energies with their ground state, 2 runs (16 atoms): 55 s (2 k-points, 2,441 bands, 165 eV screening cutoff) and 2.0 min (12 k-points, 1,211 bands, 100 eV screening cutoff) on 16 vCPUs.", "G₀W₀@r²SCAN quasiparticle energies with their ground state (16 atoms, 2 k-points, 4,720 bands, 260 eV screening cutoff): 2.0 min on 60 vCPUs (AMD EPYC).", "r²SCAN+rVV10 single point with band energies, 2 runs (16 atoms, 24 k-points): 16 s (bands at 5 k-points) and 32 s (bands at 4 k-points) on 4 vCPUs.", "r²SCAN single point (16 atoms, 24 k-points): 16 s on 4 vCPUs (AMD EPYC).", "r²SCAN single point (16 atoms, 75 k-points): 11 s on 16 vCPUs (AMD EPYC).", "r²SCAN single point with band energies, 2 runs (16 atoms, 24 k-points): 17 s (bands at 80 k-points) and 19 s (bands at 58 k-points) on 16 vCPUs (AMD EPYC).", "r²SCAN single point with band energies, 2 runs (16 atoms, 24 k-points): 18 s (bands at 5 k-points) and 21 s (bands at 10 k-points) on 4 vCPUs (AMD EPYC).", "r²SCAN+SOC single point with band energies (16 atoms, 24 k-points, with a search for the band edges over many further k-points): 78 s on 16 vCPUs (Intel Xeon).", "Together these used 3.6 vCPU-hours."]}}